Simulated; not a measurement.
{"formula": "YInS3", "space_group": "R-3", "property": "elastic stiffness", "method": {"name": "r²SCAN, from the stresses under strains of about 1% with the atoms relaxed, at 0 K", "program": "dft", "known_error": "In our tests of r²SCAN on semiconductors and insulators without moments, the bulk modulus was typically 6% from the measured one (167 crystals), and the shear modulus 4%, mostly too high (57)."}, "notes": ["The constants are the independent ones, in Voigt's notation, with x along a and y in the plane of a and b.", "The first three moduli are a polycrystal's, as Hill's means of Reuss's and Voigt's bounds, and they give the sound speeds and the Debye temperature. The hydrostatic bulk modulus is a single crystal's, in the limit of zero pressure. The minimum conductivity is Cahill's estimate of what vibrations alone would carry in the same solid fully disordered, at high temperature, and isn't the crystal's.", "An elastically stable crystal can still have unstable vibrations.", "The remaining notes are on the crystal's structure and ground state.", "The gap in r²SCAN is typically 20 to 30% too narrow, by our tests."], "values": {"bulk_modulus_GPa": 79.0, "shear_modulus_GPa": 26.8, "young_modulus_GPa": 72.2, "poisson_ratio": 0.35, "elastically_stable": true, "elastic_constants_GPa": {"C11": 121, "C12": 68.2, "C13": 56.5, "C33": 110, "C44": 29.4, "C14": 0.7, "C15": 10.0}, "density_g_per_cm3": 4.18, "hydrostatic_bulk_modulus_GPa": 78.8, "bulk_modulus_bounds_GPa": [78.8, 79.3], "shear_modulus_bounds_GPa": [25.2, 28.4], "universal_anisotropy_index": 0.64, "bulk_over_shear_modulus": 2.95, "young_moduli_along_x_y_z_GPa": [67.8, 67.8, 76.2], "linear_compressibilities_along_x_y_z_per_TPa": [3.71, 3.71, 5.28], "longitudinal_sound_speed_km_per_s": 5.24, "transverse_sound_speed_km_per_s": 2.53, "mean_sound_speed_km_per_s": 2.84, "debye_temperature_K": 294, "minimum_lattice_thermal_conductivity_W_per_m_K": 0.69}, "structure": {"cell": {"a": 6.754, "c": 18.074}, "sites": [["Y", "6c", 0, 0, 0.1485], ["In", "6c", 0, 0, 0.35], ["S", "18f", 0.0102, 0.3089, 0.2522]], "relaxed_in": "r²SCAN", "starting_structure": "a calculated one from the Alexandria database"}, "ground_state": {"method": "r²SCAN", "program": "dft", "energy_above_hull_meV_per_atom": 47, "magnetic_order": "none"}, "run_times": {"this_property": ["r²SCAN relaxation in a fixed cell for the elastic constants, 5 runs (10 atoms, 98 k-points): from 6 s (1 step) to 26 s (5 steps) on 16 vCPUs, summing to 79 s."]}}